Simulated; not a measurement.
{"formula": "Rb4Th2(P2Se6)3", "space_group": "P-1", "property": "band gap", "method": {"name": "HSE06, without phonons or spin–orbit coupling, but for the values that name the coupling", "program": "dft", "known_error": "In our tests on 150 semiconductors to which it gave 1 to 4 eV, HSE06 missed the measured gap by 0.3 eV on average, and was up to about 1 eV too narrow in ionic ones."}, "notes": ["HSE06's band edges were sought on its k-mesh, at points where the ground state's bands lie at or near their edges, and where its own levels pointed to a narrower gap. So a place that symmetry doesn't fix is usually taken from those bands, and is only rough.", "The change that spin–orbit coupling makes to the gap is from HSE06 made self-consistent with it.", "Coordinates of k are in the reciprocal axes of the conventional cell.", "The remaining notes are on the crystal's structure and ground state.", "A measured crystal that otherwise matches it is reported with a distortion to a lower symmetry, which the calculated one lacks."], "structure": {"cell": {"a": 10.3, "b": 10.546, "c": 16.693, "alpha": 90.4, "beta": 107.74, "gamma": 91.85}, "sites": [["Rb", "2i", 0.0239, 0.2521, 0.0321], ["Rb", "2i", 0.2585, 0.3186, 0.3705], ["Rb", "2i", 0.296, 0.8296, 0.6522], ["Rb", "2i", 0.4541, 0.7394, 0.9597], ["Th", "2i", 0.1948, 0.7755, 0.2784], ["Th", "2i", 0.2266, 0.2813, 0.6705], ["P", "2i", 0.0444, 0.9579, 0.7739], ["P", "2i", 0.0704, 0.5764, 0.4906], ["P", "2i", 0.2154, 0.085, 0.8512], ["P", "2i", 0.2739, 0.5695, 0.1218], ["P", "2i", 0.4599, 0.4948, 0.2152], ["P", "2i", 0.4911, 0.9285, 0.4466], ["Se", "2i", 0.0053, 0.9419, 0.351], ["Se", "2i", 0.0126, 0.2454, 0.4858], ["Se", "2i", 0.0313, 0.5647, 0.3518], ["Se", "2i", 0.0996, 0.7644, 0.7789], ["Se", "2i", 0.1105, 0.2711, 0.8271], ["Se", "2i", 0.1139, 0.0019, 0.1673], ["Se", "2i", 0.1237, 0.5171, 0.1871], ["Se", "2i", 0.2448, 0.4886, 0.0001], ["Se", "2i", 0.2734, 0.0296, 0.9793], ["Se", "2i", 0.2725, 0.5155, 0.5657], ["Se", "2i", 0.2945, 0.1129, 0.5379], ["Se", "2i", 0.2959, 0.7768, 0.1279], ["Se", "2i", 0.3574, 0.4507, 0.8195], ["Se", "2i", 0.3692, 0.7668, 0.4687], ["Se", "2i", 0.3741, 0.0831, 0.7886], ["Se", "2i", 0.3789, 0.0112, 0.3269], ["Se", "2i", 0.4181, 0.2947, 0.2186], ["Se", "2i", 0.468, 0.6175, 0.3277]], "relaxed_in": "r²SCAN+rVV10", "starting_structure": "a measured one from the Crystallography Open Database"}, "values": {"band_gap_eV": 2.34, "gap_type": "indirect", "valence_top_at": "zone-boundary point k = (0, 0, 0.5)", "conduction_bottom_at": "near k = (0.25, −0.19, 0.24)", "least_direct_gap_eV": 2.39, "least_direct_gap_at": "near k = (0.17, −0.17, 0.17)", "band_gap_with_spin_orbit_eV": 2.32, "least_direct_gap_with_spin_orbit_eV": 2.38}, "ground_state": {"method": "r²SCAN+rVV10", "program": "dft", "energy_above_hull_meV_per_atom": 0, "band_gap_eV": 1.79, "band_gap_with_spin_orbit_eV": 1.78, "magnetic_order": "none"}, "notes_on_the_results": {"notes": ["At their nearest, the two edges' k-points lie 0.20 Å⁻¹ apart.", "The remaining notes are on the crystal's structure and ground state.", "The crystal's relaxation began in space group P1 with 60 atoms in the primitive cell, and ended within 0.03 Å of the higher symmetry of space group P-1."]}, "run_times": {"this_property": ["HSE06 single point with band energies, 2 runs (60 atoms, 4 k-points, bands at 3 k-points): 3.1 to 3.6 min each on 32 vCPUs (AMD EPYC).", "HSE06+SOC single point with band energies (60 atoms, 4 k-points, bands at 3 k-points): 36 min on 32 vCPUs (AMD EPYC).", "Together these used 23 vCPU-hours."]}}